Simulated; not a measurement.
{"formula": "Sr2Pd3Cu", "space_group": "P6_3/mmc", "property": "optical response and colour of a metal", "method": {"name": "r²SCAN", "program": "dft", "known_error": "In our tests on 21 metals, its reflectance near 633 nm missed the measured one by 4 percentage points in the median, but by 19 to 28 in copper, TiN and AuAl₂, and in an earlier test by 38 in VN."}, "notes": ["The spectrum is that of independent particles, without local fields or spin–orbit coupling. The free electrons' damping isn't calculated, but taken as 0.1 eV. The transitions between bands are smeared by 0.1 eV, and their lifetimes, which would smooth peaks and dips, are left out.", "A reflectance is a flat surface's at normal incidence, and the colour is that of its mirror reflection in daylight. They and ε are means over polarisations. The film is free-standing and has that mean ε, and the sunlight is AM1.5G. The sphere is far smaller than the wavelength, and a value for a range is a mean over photon energy.", "The lowest plasmon is taken as the first energy at which ε₁ rises through zero with an ε₂ under 2, or under 5 if that zero is sharp. The strongest peak of energy loss can lie far higher."], "structure": {"cell": {"a": 5.625, "c": 8.732}, "sites": [["Sr", "4f", "1/3", "2/3", 0.0632], ["Pd", "6h", 0.836, 0.672, 0.25], ["Cu", "2a", 0, 0, 0]], "relaxed_in": "r²SCAN", "starting_structure": "a calculated one from the Alexandria database"}, "values": {"unscreened_plasma_energy_of_free_electrons_eV": 3.03, "least_unscreened_plasma_energy_over_polarisations_eV": 2.93, "polarisation_of_plasmon_and_onset": "none, as they are those of the mean ε", "lowest_plasmon_eV": 7.92, "interband_onset_eV": null, "reflectance_percent": {"450 nm": 49, "550 nm": 52, "633 nm": 54, "650 nm": 55}, "permittivity_at_633_nm": {"ε1": -2.2, "ε2": 19}, "interband_ε2": {"0.5 eV": 32, "0.75 eV": 37, "1 eV": 25, "1.25 eV": 25, "1.5 eV": 24, "2 eV": 18, "3 eV": 11, "5 eV": 4.8}, "plasmonic_quality_−ε1/ε2_at_633_nm": 0.12, "colour_CIELAB": {"L*": 77, "a*": 2, "b*": 3, "C*": 4}, "sunlight_absorbed_by_an_opaque_piece_percent": 46, "daylight_through_a_10_nm_film_percent": 29, "width_of_hyperbolic_range_eV": 0.0, "absorption_of_a_small_sphere_in_water_um2_per_um3": {"400 to 700 nm": 19, "700 to 1350 nm": 5.7}, "mean_interband_ε2_from_800_to_2500_nm": 29}, "ground_state": {"method": "r²SCAN", "program": "dft", "energy_above_hull_meV_per_atom": 24, "magnetic_order": "none"}, "notes_on_the_results": {"notes": ["The free electrons' plasma energy is 3.03 eV (2.9 across c and 3.2 along c). The mean ε₁ first rises through zero at 0.56 eV, but with an ε₂ of 38 that is too damped to count as a plasmon. The lowest zero that is sharp, or has little loss, is the plasmon at 7.92 eV. By axis, the lowest plasmons are: 7.72 eV (a zero at 0.51 eV is too damped) across c and none under 8 eV (a zero at 0.62 eV is too damped) along c.", "The mean ε₂ of the transitions between bands is already over 1 at 0.3 eV, the lowest energy that is looked at, so no onset is given. A clear window, in which it stays under 1 just above the plasmon, is looked for only where the plasmon lies under 5 eV.", "At 633 nm, depending on the polarisation, it reflects 57% across c and 49% along c, a contrast of 9 points by the unrounded values.", "The absorption of a small sphere of it in water has no strong, clear peak between 0.5 and 5 eV, but rises to 90 μm² per μm³ by 5 eV. The sphere's plasmon needs ε₁ near −3.5 and a small ε₂.", "From 1.99 eV to 2.70 eV, ε₁ is negative for one polarisation and positive for another, and that is the widest of several such stretches. But to count as hyperbolic it has to be larger in size than ε₂ in both, and no such range is 0.05 eV wide. Within that stretch it comes nearest at 2.56 eV, where ε is −2.2 + 12i across c and 1.6 + 14i along c.", "The remaining notes are on the crystal's structure and ground state.", "Another structure of this formula, one built by analogy with a form of Ca₂Pd₃Cu, in space group R-3m, lies 24 meV per atom below the crystal."]}, "run_times": {"this_property": ["r²SCAN single point with independent-particle optics (12 atoms, 320 k-points, 214 bands, k·p interpolation between the k-points): 2.4 min on 4 vCPUs (Intel Xeon)."]}}